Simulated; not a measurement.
{"formula": "La3Co2In3", "space_group": "P-62m", "property": "electric field gradients and quadrupole couplings", "method": {"name": "r²SCAN", "program": "dft", "known_error": "In our tests on 74 crystals, none a known magnet or with a U, 83 quadrupole couplings lay typically 10% from the measured ones, but small ones can be far off, and in four salts with nearly degenerate d orbitals Fe's Mössbauer splittings were mostly 1.6 to 3 times too large."}, "notes": ["The gradients are for atoms at rest. Vzz is the tensor's principal value of largest size. A coupling is the size of eQVzz/h, for the isotope's tabulated quadrupole moment Q (Stone, IAEA, INDC(NDS)-0833, 2021).", "Spin–orbit coupling is left out, which can move the gradients at and beside In. In our tests it moved some heavy elements' by next to nothing, and Bi's in Bi₂Se₃ by over half.", "The remaining notes are on the crystal's structure and ground state.", "r²SCAN puts the magnetic metals Cr, Fe and Co too low in energy beside many of their compounds, so one that has been made can seem unstable, most of all where that element is among its competing phases.", "r²SCAN can give a metal moments that are too large, or that the real one lacks, and can choose the wrong order."], "caution": "Some of these results are doubtful; see the notes after them.", "structure": {"cell": {"a": 7.734, "c": 3.985}, "sites": [["La", "3f", 0.4144, 0, 0], ["Co", "2d", "1/3", "2/3", 0.5], ["In", "3g", 0.7636, 0, 0.5]], "relaxed_in": "r²SCAN", "starting_structure": "a guess, made by putting other elements into a known structure and scaling its cell"}, "values": {"sites": {"La": {"Vzz_1e21_V_per_m2": 2.09, "asymmetry": 0.58, "isotope": "139La", "quadrupole_coupling_size_MHz": 10.4, "highest_NQR_line_MHz": 2.15}, "Co": {"Vzz_1e21_V_per_m2": -2.07, "asymmetry": 0.66, "isotope": "59Co", "quadrupole_coupling_size_MHz": 21.0, "highest_NQR_line_MHz": 4.29}, "In": {"Vzz_1e21_V_per_m2": -11.1, "asymmetry": 0.58, "Vzz_axis": "at right angles to c", "isotope": "115In", "quadrupole_coupling_size_MHz": 208, "highest_NQR_line_MHz": 33.7}}}, "ground_state": {"method": "r²SCAN", "program": "dft", "energy_above_hull_meV_per_atom": 206, "magnetic_order": "antiferromagnetic"}, "notes_on_the_results": {"notes": ["By Löwdin's projections, In's p orbital along the axis of Vzz holds 0.86 electrons, and the two across it 0.69 each on average. These counts move charge from anions to cations, so they compare only between sites with like neighbours, and to about 0.03 electron. In our tests an imbalance of under 0.2 electron followed the gradient poorly.", "At La and Co, a coarser mesh of k-points may change the gradient by up to a quarter, or by 0.04 × 10²¹ V/m² where it is small.", "The gradients are those of the magnetic state, whose order, uneven filling of the orbitals or slight distortion can give a site a gradient or an asymmetry that the structure's symmetry forbids. Where it makes a site's atoms differ, the largest is given. Vzz runs from −11.1 to −10.5 at In and from +1.29 to +2.09 at La. An NQR line leaves out the hyperfine field of that order, which would split it.", "The remaining notes are on the crystal's structure and ground state.", "Another structure of this formula, one from OQMD in space group C2/m, lies 116 meV per atom below the crystal.", "A distortion to a lower symmetry strains the crystal by up to 0.7% and shifts atoms by up to 0.07 Å, which is averaged out in the structure that is given."]}, "run_times": {"this_property": ["r²SCAN single point with electric field gradients, 2 runs (16 atoms, spin-polarised): 6.3 min (240 k-points) and 13 min (448 k-points) on 16 vCPUs (Intel Xeon).", "r²SCAN single point (16 atoms, 312 k-points, spin-polarised): 3.0 min on 16 vCPUs (AMD EPYC).", "Together these used 6.0 vCPU-hours."]}}